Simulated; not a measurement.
{"formula": "LaY2Ni2", "space_group": "C2/c", "property": "orbital make-up of the electronic states", "method": {"name": "r²SCAN, with Löwdin's projections of the states", "program": "our DFT code", "known_error": "In our tests on 61 crystals, our DFT code and VASP agreed within 0.05 eV on a centre and 1 point on a share nine times in ten, but another choice of orbitals often changes a share by 10 to 60% of itself, and typically moves a centre by 0.1 eV, or by 0.3 for an early metal's d and 0.7 for a metal's p."}, "notes": ["Our DFT code projects the states on free atoms' orbitals, made orthogonal by Löwdin's method, and our own script averages over energy, so counts and shares are approximate.", "A shell's centre is the mean energy of the middle 80% of its filled states, over all its element's atoms, and its marks are the means around their 10% and 90% points. Its count includes its share of the bonds, so a formally empty shell has one too.", "Energies are from the Fermi level, and states are counted down to −12 eV, or −17 for La 5d and Y 4d. A shell may have gaps between its marks, so its centre is a mean and needn't be a level. Weight in a distant band can pull a mark far out, and the centre too.", "Densities of states are of both spins, and are converged to about 5%, except beside narrow peaks and in dips. Those at the Fermi level are averaged over about 0.1 eV, so beside a steep edge they take in its tail.", "The rest of the states lies in shells that aren't named, such as most elements' outer s, or in no orbital, as between the atoms. Most metals' empty p shells aren't projected on, so their neighbours' counts and shares take in part of that weight.", "The d shells of La and Y are wide enough to take in part of the neighbours' states, so their weight in the filled states and at the Fermi level can be too high.", "The f shell of La is empty in the free atom, so its count is mixed in from other states, and its weight in the filled states and at the Fermi level depends much on the projection."], "values": {"filled_shells": {"La 5d": {"electrons_per_atom": 2.7, "centre_eV": -1.74, "lower_mark_eV": -3.2, "upper_mark_eV": -0.3}, "La 4f": {"electrons_per_atom": 0.2, "centre_eV": -1.37, "lower_mark_eV": -2.5, "upper_mark_eV": -0.2}, "Y 4d": {"electrons_per_atom": 2.0, "centre_eV": -1.68, "lower_mark_eV": -3.3, "upper_mark_eV": -0.2}, "Ni 3d": {"electrons_per_atom": 8.9, "centre_eV": -2.02, "lower_mark_eV": -2.7, "upper_mark_eV": -1.3}}, "states_at_the_fermi_level_per_eV_per_atom": 0.75, "mean_states_per_eV_per_atom_in_ranges_from_the_fermi_level": {"−1.5 to 0 eV": 0.89, "−0.3 to 0 eV": 0.98, "0 to 0.3 eV": 0.61, "0 to 1.5 eV": 1.04}, "shares_at_the_fermi_level_percent": {"Y 4d": 45, "La 5d": 20, "Ni 3d": 13, "La 4f": 3, "the rest": 19}, "states_at_the_fermi_level_per_eV_per_atom_of_its_element": {"La 5d": 0.76, "La 4f": 0.11, "Y 4d": 0.84, "Ni 3d": 0.25}}, "structure": {"cell": {"a": 11.623, "b": 5.866, "c": 7.18, "beta": 100.35}, "sites": [["La", "4e", 0, 0.0711, 0.25], ["Y", "8f", 0.1646, 0.4038, 0.6537], ["Ni", "8f", 0.1715, 0.1089, 0.0232]], "relaxed_in": "r²SCAN", "starting_structure": "a calculated one from the Alexandria database"}, "ground_state": {"method": "r²SCAN", "program": "our DFT code", "energy_above_hull_meV_per_atom": 62, "magnetic_order": "none"}, "notes_on_the_results": {"notes": ["Within 1.5 eV of the Fermi level the density of states, per eV and atom and averaged over about 0.1 eV, is highest (2.15) at the lower end of that range. Within 1.5 eV of the Fermi level it is lowest (0.39) at −0.70 eV."]}, "run_times": {"this_property": ["Our DFT code, r²SCAN single point with density of states (10 atoms, 245 k-points, 1,690-point k-mesh for the density of states): 50 s on 16 vCPUs (AMD EPYC)."]}}